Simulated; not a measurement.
{"fragment": "Ru(EtCp)(dmpd)", "formula": "RuC14H20", "abbreviations": {"dmpd": "2,4-dimethylpentadienyl, C7H11", "EtCp": "ethylcyclopentadienyl, C7H9"}, "face": "Ru(10-15)", "about": "Part of a network of reactions for the thermal atomic layer deposition of Ru on itself. The slab was cut from the crystal at rev-vdW-DF2's lattice (a = 2.711, c = 4.276 Å), and is 7.2 Å thick, with its lowest 50% of atoms held. It has narrow (0001) terraces, between steps of both close-packed sorts. In rev-vdW-DF2's tests of this slab with Cl, CO and an adatom, a finer k-mesh than the energies' moved an energy of adsorption by up to 0.01 eV (0.6%), a wider cell (where the site was the same) by 0.01 eV (0.6%), and more held layers by 0.13 eV (7.0%), where the percentages are of those energies' mean size.", "method": "Plane-wave PAW DFT. rev-vdW-DF2 made the structures and vibrations, from starts that learned potentials proposed, and r²SCAN+rVV10, optB88-vdW and RPBE are single points on those structures. optB88-vdW is close kin to rev-vdW-DF2, so their agreement shows little, and RPBE has no dispersion, so it binds large fragments too weakly. A star marks what is adsorbed. Each fragment is alone in its cell on a clean face, where a film that grows is crowded and rough. Energies are electronic, with no zero-point energy unless they say so. The slab is Ru100, with its lowest 50 atoms held, in a cell of 1.69 nm² by 25 Å, with a dipole correction. Its k-mesh is 2×2 shifted for structures and 2×2 shifted for energies, which are extrapolated from a Gaussian smearing of 0.2 eV. Each energy had a search for lower electronic states. rev-vdW-DF2's also tested for a magnet, and the other methods have spin only where it found one. Free molecules and solids were relaxed in rev-vdW-DF2 too, in cells and meshes of their own, and each method has one cutoff for them and the slab. Atoms count as bonded within 1.22 times the sum of their covalent radii plus 0.1 Å, and hollows of different stacking aren't told apart. Wavenumbers are with the slab held still, so by the reduced mass the stretch of a bond to one of its atoms is too low, by up to about half where that atom is much the lighter.", "search": "The learned potential PET-MAD relaxed 112 starts, which were made by bringing the free molecule down onto the face, and as that could put its centre on the slab, 72 more that were docked. It then tried 96 changes to the lowest. Another learned potential relaxed 144 more starts. DFT relaxed 5 of the proposed structures. Its state came from none of those searches' starts, but from a second search or a saddle's descent.", "known_errors": ["Against 9 binding energies of H, O and small molecules on Ru, Rh and Ir, derived from measurements, the mean absolute error was 0.33 eV (29% of the mean size) in rev-vdW-DF2, 0.49 (43%) in r²SCAN+rVV10, 0.33 (29%) in optB88-vdW and 0.29 (25%) in RPBE. In rev-vdW-DF2, all of them were too strong. RPBE's error is mostly that of NH₃ and two alkanes, which it binds too weakly or not at all. In rev-vdW-DF2, 7 differences between them of over 0.2 eV (0.61 on average) were 25% off, and 100% had the right sign. So rev-vdW-DF2 missed our pass mark (0.2 eV and 25%, with differences under 50% off and 85% right in sign). Trends between faces are barely tested. No measured case had a halogen, a precursor or a large ligand, or was on Mo or a compound.", "In all 26 whole reactions that were checked against tabulated enthalpies (of metal halides, carbonyls and RuO₄), all four methods put the way from the gaseous precursor to the film too far uphill, by a mean 1.6 to 1.9 eV a molecule (47% to 57% of the mean size). Their spread doesn't show this error, and how it's shared among the steps is unknown.", "A random 75 early fragments were searched again, about three times as hard and from another seed. In rev-vdW-DF2 that found a state over 0.1 eV lower (3% of a mean formation energy) in 6 of them, by at most 0.8 eV. The larger ones among them had had about 50 to 65 starts on PET-MAD, where later ones have 112."], "first_starts_that_became_something_else_on_PET-MAD": {"Ru(EtCp)* + dmpd*": 1}, "adsorption_energy_eV": {"reaction": "Ru(EtCp)(dmpd)(g) → Ru(EtCp)(dmpd)*", "r²SCAN+rVV10": -4.7, "optB88-vdW": -4.17, "RPBE": -1.54, "signs": "agree"}, "formation_energy_eV": {"reaction": "Ru(solid) + 14 CH4(g) → Ru(EtCp)(dmpd)* + 18 H2(g)", "r²SCAN+rVV10": 11.09, "optB88-vdW": 9.91, "RPBE": 14.6, "signs": "agree"}, "desorption": {"about": "Whole, by detailed balance with an ideal gas, assuming that every collision sticks with no barrier, on 15 sites a nm². It may react sooner. The adsorbate's atoms vibrate harmonically on a rigid slab, with imaginary modes and those under 50 cm⁻¹ raised to that, which understates the entropy of what is loosely bound.", "°C": [200, 300, 400], "rev-vdW-DF2_zero_point_change_on_adsorbing_eV": -0.12, "free_energy_of_adsorption_at_10_Pa_eV": {"rev-vdW-DF2": [-2.82, -2.54, -2.26], "r²SCAN+rVV10": [-3.4, -3.12, -2.84], "optB88-vdW": [-2.87, -2.59, -2.31], "RPBE": [-0.24, 0.04, 0.32]}, "log10_rate_constant_per_s": {"rev-vdW-DF2": [-26.4, -18.7, -13.3], "r²SCAN+rVV10": [-32.5, -23.8, -17.7], "optB88-vdW": [-26.9, -19.1, -13.7], "RPBE": [1.2, 4.0, 6.0], "range": [33.7, 27.8, 23.7], "range_without_RPBE": [6.1, 5.1, 4.4]}}, "in_rev-vdW-DF2": {"bonded": "Ru to 3 Ru; C to 1 Ru (×4)", "bonds_to_the_slab_Å": {"Ru1–Ru(s)": [2.48, 2.71, 2.85], "C2–Ru(s)": [2.17], "C10–Ru(s)": [2.17], "C12–Ru(s)": [2.25], "C13–Ru(s)": [2.13]}, "own_bonds_Å": {"C2–C5": 1.43, "C5–C6": 1.52, "C5–C10": 1.45, "C10–C12": 1.44, "Ru1–C13": 2.43, "C12–C13": 1.49, "Ru1–H15": 1.96, "C13–H15": 1.14, "C12–C16": 1.51, "C20–C24": 1.53, "Ru1–C27": 2.23, "C24–C27": 1.5, "Ru1–C28": 2.22, "C27–C28": 1.43, "Ru1–C30": 2.21, "C28–C30": 1.44, "Ru1–C32": 2.2, "C30–C32": 1.43, "Ru1–C34": 2.19, "C27–C34": 1.44, "C32–C34": 1.44}, "bader_charge_e": -0.26, "bader_charges_e": {"Ru1": 0.37, "C2": -0.16, "C5": -0.06, "C6": 0.02, "C10": -0.14, "C12": -0.07, "C13": -0.24, "C16": 0.03, "C20": 0.03, "C24": 0.07, "C27": -0.07, "C28": -0.12, "C30": -0.1, "C32": -0.09, "C34": -0.12}, "work_function_eV": {"clean": 4.87, "with_it": 3.94}, "d_band_centre_of_the_bonded_atoms_when_clean_eV": -1.37, "largest_move_of_a_slab_atom_Å": 0.08, "wavenumbers_cm-1": "36 44 59 62 67 83 94 127 136 141 149 157 166 194 209 217 236 280 308 318 322 345 359 374 378 416 431 441 469 537 550 574 583 606 641 659 755 773 784 802 806 830 841 843 854 867 885 951 956 966 980 991 998 1009 1025 1027 1037 1043 1046 1081 1133 1189 1206 1212 1236 1273 1285 1326 1335 1342 1344 1351 1352 1362 1369 1392 1396 1407 1425 1430 1434 1436 1439 1448 1457 2535 2777 2895 2905 2934 2953 2961 2966 2987 2990 3000 3002 3010 3012 3019 3021 3100 3112 3123 3146", "poses_and_their_eV_above_it_on_the_structures_mesh": [["Ru to 3 Ru; C to 1 Ru (×4)", 0.0], ["Ru to 3 Ru; C to 1 Ru (×3)", 0.84], ["Ru to 3 Ru; C to 1 Ru (×3)", 0.86], ["Ru to 5 Ru; C to 2 Ru (×3); C to 1 Ru; H to 1 Ru", 0.92], ["Ru to 2 Ru; C to 2 Ru; C to 1 Ru (×2)", 0.94]], "structure_Å": "Ru1 0.00 0.00 1.70; C2 1.32 -6.28 2.01; H3 0.27 -6.57 2.04; H4 1.99 -7.00 2.49; C5 1.71 -4.91 2.11; C6 3.12 -4.62 2.58; H7 3.54 -3.72 2.11; H8 3.11 -4.45 3.67; H9 3.80 -5.46 2.37; C10 0.88 -3.72 2.03; H11 1.43 -2.79 2.25; C12 -0.53 -3.55 1.84; C13 -1.09 -2.17 1.85; H14 -2.18 -2.14 2.00; H15 -0.62 -1.57 2.70; C16 -1.56 -4.63 2.12; H17 -2.54 -4.33 1.71; H18 -1.67 -4.75 3.22; H19 -1.32 -5.60 1.68; C20 4.13 0.92 3.69; H21 4.17 1.94 3.28; H22 3.84 0.98 4.75; H23 5.15 0.50 3.63; C24 3.15 0.05 2.90; H25 3.48 0.00 1.84; H26 3.14 -0.98 3.28; C27 1.76 0.61 2.93; C28 0.69 0.19 3.79; H29 0.75 -0.65 4.48; C30 -0.45 1.04 3.59; H31 -1.40 0.97 4.10; C32 -0.09 2.01 2.60; H33 -0.72 2.81 2.23; C34 1.26 1.73 2.19; H35 1.82 2.33 1.46; Ru(s) 0.49 0.72 -0.87; Ru(s) -2.00 0.95 -0.09; Ru(s) -0.71 -1.51 -0.13; Ru(s) 1.91 -6.19 -0.08; Ru(s) 0.57 -3.82 -0.11"}, "run_times": ["a search for a fragment's poses with the learned potential PET-MAD (135 atoms): 2,777 s on 16 vCPUs (AMD EPYC).", "relaxations with a learned potential, and not DFT (135 atoms): 48 s on one shared H100.", "rev-vdW-DF2 relaxation of a slab, 6 runs (100 to 135 atoms): 60 to 1,514 s each on 16 vCPUs (AMD EPYC, Intel Xeon).", "rev-vdW-DF2 single point on a slab, with a search for lower electronic states, 3 runs (100 to 135 atoms): 44 to 722 s each on 16 vCPUs (AMD EPYC).", "r²SCAN+rVV10 single point on a slab, with a search for lower electronic states, 2 runs (100 to 135 atoms): 226 to 316 s each on 16 vCPUs (AMD EPYC).", "optB88-vdW single point on a slab, with a search for lower electronic states, 2 runs (100 to 135 atoms): 54 to 125 s each on 16 vCPUs (AMD EPYC, Intel Xeon).", "RPBE single point on a slab, with a search for lower electronic states, 2 runs (100 to 135 atoms): 59 to 185 s each on 16 vCPUs (Intel Xeon).", "rev-vdW-DF2 force constants of an adsorbate by finite differences in the DFT code, 6 runs (135 atoms): 1,246 to 6,071 s each on 16 vCPUs (AMD EPYC, Intel Xeon)."]}